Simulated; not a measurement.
{"series": "on several surfaces: H₂S replaces a surface OH with SH, releasing H₂O", "what_changes": "the surface", "about": "These values are gathered from the members' own records, and the series may have further members that aren't given here. A pair of members is compared in the methods that have both. The methods disagree on it if two put it in opposite orders, each by more than any stated margin, and it's otherwise too close to tell if one is within that margin. Signs are counted likewise. A percentage is null where the mean size is within the margin. Agreement between methods doesn't show that they're right.", "quantities": [{"quantity": "the barrier from the lowest earlier minimum on the surface to the saddle, in eV", "methods_and_checks": ["Plane-wave PAW DFT on slabs in the DFT code, with no zero-point terms. A learned potential proposed the structures, r²SCAN+rVV10 converged them, and any other method is a single point on those. This sort of step hasn't been checked against measurements. Where 17 of our saddles' energies from the gas were set against experiments, mostly for small molecules on silicon and metals, r²SCAN+rVV10 was off by 0.38 eV on average (70% of their mean size), and too low in 16. On the same structures the error was 0.30 eV (55%) in rev-vdW-DF2, 0.28 eV (51%) in RPBE. RPBE has no dispersion term, so can put a state that dispersion binds, as it does a large adsorbed molecule, far too high. The methods' agreement is therefore also counted without it."], "members": [{"member": "hydroxylated anatase TiO₂(001), with 4.7 terminal OH per nm²", "r²SCAN+rVV10": 0.7, "HSE06-D3(BJ)": 0.88, "rev-vdW-DF2": 0.82, "RPBE": 1.27, "ωB97M-V": 0.84}, {"member": "hydroxylated bixbyite In₂O₃(111), with 3.4 bridging OH per nm²", "note": "Its own record lists a doubt. Its barrier is out of a deeper well, in which a bond has already changed.", "r²SCAN+rVV10": 0.15, "HSE06-D3(BJ)": 0.17, "rev-vdW-DF2": 0.14, "RPBE": 0.18, "ωB97M-V": 0.15}, {"member": "hydroxylated hexagonal La₂O₃(0001), with 10.0 OH per nm²", "note": "A path with no barrier was found."}, {"member": "hydroxylated rutile SnO₂(110), with 4.7 terminal OH and 4.7 bridging OH per nm²", "r²SCAN+rVV10": 1.14, "HSE06-D3(BJ)": 1.17, "rev-vdW-DF2": 1.05, "RPBE": 1.33}, {"member": "hydroxylated wurtzite ZnO(0001), with 5.6 bridging OH per nm²", "note": "Only a later part of the step has a saddle."}, {"member": "hydroxylated β-Ga₂O₃(010), with 5.8 terminal OH and 5.8 bridging OH per nm²", "note": "Its own record lists a doubt. It counts from the gas bound at another site.", "r²SCAN+rVV10": 0.36, "HSE06-D3(BJ)": 0.37, "rev-vdW-DF2": 0.35, "RPBE": 0.35, "ωB97M-V": 0.48}], "agreement": {"margin": 0.03, "all methods but RPBE": {"on_each_member's_sign": {"agree": 4, "disagree": 0}, "on_each_pair's_order": {"agree": 6, "disagree": 0}}, "all methods": {"on_each_member's_sign": {"agree": 4, "disagree": 0}, "on_each_pair's_order": {"agree": 6, "disagree": 0}}, "HSE06-D3(BJ) against r²SCAN+rVV10": {"on_each_member's_sign": {"agree": 4, "disagree": 0}, "on_each_pair's_order": {"agree": 6, "disagree": 0}, "mean_difference": 0.06, "mean_absolute_difference_as_percent_of_the_mean_size": 10.2, "mean_absolute_difference_in_changes_between_members_as_percent_of_their_mean_size": 15.7}, "rev-vdW-DF2 against r²SCAN+rVV10": {"on_each_member's_sign": {"agree": 4, "disagree": 0}, "on_each_pair's_order": {"agree": 6, "disagree": 0}, "mean_difference": 0.0025, "mean_absolute_difference_as_percent_of_the_mean_size": 9.8, "mean_absolute_difference_in_changes_between_members_as_percent_of_their_mean_size": 19.0}, "ωB97M-V against r²SCAN+rVV10": {"on_each_member's_sign": {"agree": 3, "disagree": 0}, "on_each_pair's_order": {"agree": 3, "disagree": 0}, "mean_difference": 0.0867, "mean_absolute_difference_as_percent_of_the_mean_size": 21.5, "mean_absolute_difference_in_changes_between_members_as_percent_of_their_mean_size": 25.5}, "RPBE against r²SCAN+rVV10": {"on_each_member's_sign": {"agree": 4, "disagree": 0}, "on_each_pair's_order": {"agree": 6, "disagree": 0}, "mean_difference": 0.195, "mean_absolute_difference_as_percent_of_the_mean_size": 34.0, "mean_absolute_difference_in_changes_between_members_as_percent_of_their_mean_size": 57.4}}}, {"quantity": "the largest rise on the whole way from the reactants to the products, any desorption included, in eV", "methods_and_checks": ["Plane-wave PAW DFT on slabs in the DFT code, with no zero-point terms. A learned potential proposed the structures, r²SCAN+rVV10 converged them, and any other method is a single point on those. This sort of step hasn't been checked against measurements. Where 17 of our saddles' energies from the gas were set against experiments, mostly for small molecules on silicon and metals, r²SCAN+rVV10 was off by 0.38 eV on average (70% of their mean size), and too low in 16. On the same structures the error was 0.30 eV (55%) in rev-vdW-DF2, 0.28 eV (51%) in RPBE. RPBE has no dispersion term, so can put a state that dispersion binds, as it does a large adsorbed molecule, far too high. The methods' agreement is therefore also counted without it."], "members": [{"member": "hydroxylated anatase TiO₂(001), with 4.7 terminal OH per nm²", "r²SCAN+rVV10": 1.08, "HSE06-D3(BJ)": 1.02, "rev-vdW-DF2": 1.04, "RPBE": 1.27, "ωB97M-V": 1.07}, {"member": "hydroxylated bixbyite In₂O₃(111), with 3.4 bridging OH per nm²", "note": "Its own record lists a doubt. Its barrier is out of a deeper well, in which a bond has already changed.", "r²SCAN+rVV10": 0.57, "HSE06-D3(BJ)": 0.5, "rev-vdW-DF2": 0.41, "RPBE": 0.18, "ωB97M-V": 0.49}, {"member": "hydroxylated hexagonal La₂O₃(0001), with 10.0 OH per nm²", "note": "A path with no barrier was found. The rise from the adsorbed complex is unknown."}, {"member": "hydroxylated rutile SnO₂(110), with 4.7 terminal OH and 4.7 bridging OH per nm²", "r²SCAN+rVV10": 1.14, "HSE06-D3(BJ)": 1.17, "rev-vdW-DF2": 1.05, "RPBE": 1.33}, {"member": "hydroxylated wurtzite ZnO(0001), with 5.6 bridging OH per nm²", "note": "Only a later part of the step has a saddle."}, {"member": "hydroxylated β-Ga₂O₃(010), with 5.8 terminal OH and 5.8 bridging OH per nm²", "note": "Its own record lists a doubt.", "r²SCAN+rVV10": 0.54, "HSE06-D3(BJ)": 0.41, "rev-vdW-DF2": 0.41, "RPBE": 0.47, "ωB97M-V": 0.48}], "agreement": {"margin": 0.03, "all methods but RPBE": {"on_each_member's_sign": {"agree": 4, "disagree": 0}, "on_each_pair's_order": {"agree": 4, "disagree": 0, "too_close_to_tell": 2}}, "all methods": {"on_each_member's_sign": {"agree": 4, "disagree": 0}, "on_each_pair's_order": {"agree": 4, "disagree": 1, "too_close_to_tell": 1}}, "HSE06-D3(BJ) against r²SCAN+rVV10": {"on_each_member's_sign": {"agree": 4, "disagree": 0}, "on_each_pair's_order": {"agree": 5, "disagree": 0, "too_close_to_tell": 1}, "mean_difference": -0.0575, "mean_absolute_difference_as_percent_of_the_mean_size": 8.7, "mean_absolute_difference_in_changes_between_members_as_percent_of_their_mean_size": 21.2}, "rev-vdW-DF2 against r²SCAN+rVV10": {"on_each_member's_sign": {"agree": 4, "disagree": 0}, "on_each_pair's_order": {"agree": 4, "disagree": 0, "too_close_to_tell": 2}, "mean_difference": -0.105, "mean_absolute_difference_as_percent_of_the_mean_size": 12.6, "mean_absolute_difference_in_changes_between_members_as_percent_of_their_mean_size": 17.3}, "ωB97M-V against r²SCAN+rVV10": {"on_each_member's_sign": {"agree": 3, "disagree": 0}, "on_each_pair's_order": {"agree": 2, "disagree": 0, "too_close_to_tell": 1}, "mean_difference": -0.05, "mean_absolute_difference_as_percent_of_the_mean_size": 6.8, "mean_absolute_difference_in_changes_between_members_as_percent_of_their_mean_size": 13.0}, "RPBE against r²SCAN+rVV10": {"on_each_member's_sign": {"agree": 4, "disagree": 0}, "on_each_pair's_order": {"agree": 5, "disagree": 0, "too_close_to_tell": 1}, "mean_difference": -0.02, "mean_absolute_difference_as_percent_of_the_mean_size": 25.2, "mean_absolute_difference_in_changes_between_members_as_percent_of_their_mean_size": 86.6}}}, {"quantity": "the saddle's energy from the gas, in eV", "methods_and_checks": ["Plane-wave PAW DFT on slabs in the DFT code, with no zero-point terms. A learned potential proposed the structures, r²SCAN+rVV10 converged them, and any other method is a single point on those. This sort of step hasn't been checked against measurements. Where 17 of our saddles' energies from the gas were set against experiments, mostly for small molecules on silicon and metals, r²SCAN+rVV10 was off by 0.38 eV on average (70% of their mean size), and too low in 16. On the same structures the error was 0.30 eV (55%) in rev-vdW-DF2, 0.28 eV (51%) in RPBE. RPBE has no dispersion term, so can put a state that dispersion binds, as it does a large adsorbed molecule, far too high. The methods' agreement is therefore also counted without it."], "members": [{"member": "hydroxylated anatase TiO₂(001), with 4.7 terminal OH per nm²", "r²SCAN+rVV10": 0.24, "HSE06-D3(BJ)": 0.37, "rev-vdW-DF2": 0.38, "RPBE": 1.13, "ωB97M-V": 0.45}, {"member": "hydroxylated bixbyite In₂O₃(111), with 3.4 bridging OH per nm²", "note": "Its own record lists a doubt. Its barrier is out of a deeper well, in which a bond has already changed. Its saddle is very loose, or another motion's.", "r²SCAN+rVV10": -0.57, "HSE06-D3(BJ)": -0.59, "rev-vdW-DF2": -0.47, "RPBE": 0.0, "ωB97M-V": -0.52}, {"member": "hydroxylated hexagonal La₂O₃(0001), with 10.0 OH per nm²", "note": "A path with no barrier was found."}, {"member": "hydroxylated rutile SnO₂(110), with 4.7 terminal OH and 4.7 bridging OH per nm²", "r²SCAN+rVV10": 0.76, "HSE06-D3(BJ)": 0.75, "rev-vdW-DF2": 0.69, "RPBE": 1.35}, {"member": "hydroxylated wurtzite ZnO(0001), with 5.6 bridging OH per nm²", "note": "Only a later part of the step has a saddle."}, {"member": "hydroxylated β-Ga₂O₃(010), with 5.8 terminal OH and 5.8 bridging OH per nm²", "note": "Its own record lists a doubt.", "r²SCAN+rVV10": -0.25, "HSE06-D3(BJ)": -0.22, "rev-vdW-DF2": -0.16, "RPBE": 0.47, "ωB97M-V": -0.05}], "agreement": {"margin": 0.03, "all methods but RPBE": {"on_each_member's_sign": {"agree": 4, "disagree": 0}, "on_each_pair's_order": {"agree": 6, "disagree": 0}}, "all methods": {"on_each_member's_sign": {"agree": 2, "disagree": 1, "too_close_to_tell": 1}, "on_each_pair's_order": {"agree": 6, "disagree": 0}}, "HSE06-D3(BJ) against r²SCAN+rVV10": {"on_each_member's_sign": {"agree": 4, "disagree": 0}, "on_each_pair's_order": {"agree": 6, "disagree": 0}, "mean_difference": 0.0325, "mean_absolute_difference_as_percent_of_the_mean_size": 10.4, "mean_absolute_difference_in_changes_between_members_as_percent_of_their_mean_size": 10.9}, "rev-vdW-DF2 against r²SCAN+rVV10": {"on_each_member's_sign": {"agree": 4, "disagree": 0}, "on_each_pair's_order": {"agree": 6, "disagree": 0}, "mean_difference": 0.065, "mean_absolute_difference_as_percent_of_the_mean_size": 22.0, "mean_absolute_difference_in_changes_between_members_as_percent_of_their_mean_size": 14.3}, "ωB97M-V against r²SCAN+rVV10": {"on_each_member's_sign": {"agree": 3, "disagree": 0}, "on_each_pair's_order": {"agree": 3, "disagree": 0}, "mean_difference": 0.153, "mean_absolute_difference_as_percent_of_the_mean_size": 43.4, "mean_absolute_difference_in_changes_between_members_as_percent_of_their_mean_size": 19.8}, "RPBE against r²SCAN+rVV10": {"on_each_member's_sign": {"agree": 2, "disagree": 1, "too_close_to_tell": 1}, "on_each_pair's_order": {"agree": 6, "disagree": 0}, "mean_difference": 0.693, "mean_absolute_difference_as_percent_of_the_mean_size": 152.2, "mean_absolute_difference_in_changes_between_members_as_percent_of_their_mean_size": 24.3}}}, {"quantity": "the adsorption energy, in eV", "methods_and_checks": ["Plane-wave PAW DFT on slabs in the DFT code, with no zero-point terms. A learned potential proposed the structures, r²SCAN+rVV10 converged them, and any other method is a single point on those. This sort of step hasn't been checked against measurements. Where 17 of our saddles' energies from the gas were set against experiments, mostly for small molecules on silicon and metals, r²SCAN+rVV10 was off by 0.38 eV on average (70% of their mean size), and too low in 16. On the same structures the error was 0.30 eV (55%) in rev-vdW-DF2, 0.28 eV (51%) in RPBE. RPBE has no dispersion term, so can put a state that dispersion binds, as it does a large adsorbed molecule, far too high. The methods' agreement is therefore also counted without it."], "members": [{"member": "hydroxylated anatase TiO₂(001), with 4.7 terminal OH per nm²", "r²SCAN+rVV10": -0.46, "HSE06-D3(BJ)": -0.51, "rev-vdW-DF2": -0.44, "RPBE": -0.14, "ωB97M-V": -0.39}, {"member": "hydroxylated bixbyite In₂O₃(111), with 3.4 bridging OH per nm²", "note": "Its own record lists a doubt. Its barrier is out of a deeper well, in which a bond has already changed.", "r²SCAN+rVV10": -0.61, "HSE06-D3(BJ)": -0.63, "rev-vdW-DF2": -0.52, "RPBE": -0.04, "ωB97M-V": -0.56}, {"member": "hydroxylated hexagonal La₂O₃(0001), with 10.0 OH per nm²", "note": "Its own record lists a doubt.", "r²SCAN+rVV10": -0.54, "HSE06-D3(BJ)": -0.61, "rev-vdW-DF2": -0.46, "RPBE": 0.08, "ωB97M-V": -0.43}, {"member": "hydroxylated rutile SnO₂(110), with 4.7 terminal OH and 4.7 bridging OH per nm²", "r²SCAN+rVV10": -0.37, "HSE06-D3(BJ)": -0.42, "rev-vdW-DF2": -0.36, "RPBE": 0.02}, {"member": "hydroxylated wurtzite ZnO(0001), with 5.6 bridging OH per nm²", "note": "Its own record lists a doubt. Its path starts with one bond already parted, for which no saddle was located. Its barrier is out of a deeper well, in which a bond has already changed.", "r²SCAN+rVV10": -0.45, "HSE06-D3(BJ)": -0.43, "rev-vdW-DF2": -0.3, "RPBE": 0.21, "ωB97M-V": -0.41}, {"member": "hydroxylated β-Ga₂O₃(010), with 5.8 terminal OH and 5.8 bridging OH per nm²", "note": "Its own record lists a doubt.", "r²SCAN+rVV10": -0.62, "HSE06-D3(BJ)": -0.59, "rev-vdW-DF2": -0.51, "RPBE": 0.12, "ωB97M-V": -0.52}], "agreement": {"margin": 0.03, "all methods but RPBE": {"on_each_member's_sign": {"agree": 6, "disagree": 0}, "on_each_pair's_order": {"agree": 8, "disagree": 1, "too_close_to_tell": 6}}, "all methods": {"on_each_member's_sign": {"agree": 2, "disagree": 3, "too_close_to_tell": 1}, "on_each_pair's_order": {"agree": 4, "disagree": 7, "too_close_to_tell": 4}}, "HSE06-D3(BJ) against r²SCAN+rVV10": {"on_each_member's_sign": {"agree": 6, "disagree": 0}, "on_each_pair's_order": {"agree": 10, "disagree": 0, "too_close_to_tell": 5}, "mean_difference": -0.0233, "mean_absolute_difference_as_percent_of_the_mean_size": 7.9, "mean_absolute_difference_in_changes_between_members_as_percent_of_their_mean_size": 40.9}, "rev-vdW-DF2 against r²SCAN+rVV10": {"on_each_member's_sign": {"agree": 6, "disagree": 0}, "on_each_pair's_order": {"agree": 11, "disagree": 1, "too_close_to_tell": 3}, "mean_difference": 0.0767, "mean_absolute_difference_as_percent_of_the_mean_size": 15.1, "mean_absolute_difference_in_changes_between_members_as_percent_of_their_mean_size": 54.1}, "ωB97M-V against r²SCAN+rVV10": {"on_each_member's_sign": {"agree": 5, "disagree": 0}, "on_each_pair's_order": {"agree": 7, "disagree": 0, "too_close_to_tell": 3}, "mean_difference": 0.074, "mean_absolute_difference_as_percent_of_the_mean_size": 13.8, "mean_absolute_difference_in_changes_between_members_as_percent_of_their_mean_size": 38.8}, "RPBE against r²SCAN+rVV10": {"on_each_member's_sign": {"agree": 2, "disagree": 3, "too_close_to_tell": 1}, "on_each_pair's_order": {"agree": 6, "disagree": 7, "too_close_to_tell": 2}, "mean_difference": 0.55, "mean_absolute_difference_as_percent_of_the_mean_size": 108.2, "mean_absolute_difference_in_changes_between_members_as_percent_of_their_mean_size": 163.5}}}, {"quantity": "the reaction energy, in eV", "methods_and_checks": ["Plane-wave PAW DFT on slabs in the DFT code, with no zero-point terms. A learned potential proposed the structures, r²SCAN+rVV10 converged them, and any other method is a single point on those. This sort of step hasn't been checked against measurements. Where 17 of our saddles' energies from the gas were set against experiments, mostly for small molecules on silicon and metals, r²SCAN+rVV10 was off by 0.38 eV on average (70% of their mean size), and too low in 16. On the same structures the error was 0.30 eV (55%) in rev-vdW-DF2, 0.28 eV (51%) in RPBE. RPBE has no dispersion term, so can put a state that dispersion binds, as it does a large adsorbed molecule, far too high. The methods' agreement is therefore also counted without it."], "members": [{"member": "hydroxylated anatase TiO₂(001), with 4.7 terminal OH per nm²", "r²SCAN+rVV10": 0.46, "HSE06-D3(BJ)": 0.33, "rev-vdW-DF2": 0.45, "RPBE": 0.51, "ωB97M-V": 0.52}, {"member": "hydroxylated bixbyite In₂O₃(111), with 3.4 bridging OH per nm²", "note": "Its own record lists a doubt. Its barrier is out of a deeper well, in which a bond has already changed.", "r²SCAN+rVV10": -0.6, "HSE06-D3(BJ)": -0.8, "rev-vdW-DF2": -0.57, "RPBE": -0.45, "ωB97M-V": -0.58}, {"member": "hydroxylated hexagonal La₂O₃(0001), with 10.0 OH per nm²", "note": "Its own record lists a doubt.", "r²SCAN+rVV10": -0.29, "HSE06-D3(BJ)": -0.51, "rev-vdW-DF2": -0.23, "RPBE": -0.12, "ωB97M-V": -0.32}, {"member": "hydroxylated rutile SnO₂(110), with 4.7 terminal OH and 4.7 bridging OH per nm²", "r²SCAN+rVV10": -0.13, "HSE06-D3(BJ)": -0.33, "rev-vdW-DF2": -0.14, "RPBE": -0.01}, {"member": "hydroxylated wurtzite ZnO(0001), with 5.6 bridging OH per nm²", "note": "Its own record lists a doubt. Its barrier is out of a deeper well, in which a bond has already changed.", "r²SCAN+rVV10": -0.61, "HSE06-D3(BJ)": -0.84, "rev-vdW-DF2": -0.62, "RPBE": -0.64, "ωB97M-V": -0.64}, {"member": "hydroxylated β-Ga₂O₃(010), with 5.8 terminal OH and 5.8 bridging OH per nm²", "note": "Its own record lists a doubt.", "r²SCAN+rVV10": -0.15, "HSE06-D3(BJ)": -0.31, "rev-vdW-DF2": -0.15, "RPBE": -0.09, "ωB97M-V": -0.18}], "agreement": {"margin": 0.03, "all methods but RPBE": {"on_each_member's_sign": {"agree": 6, "disagree": 0}, "on_each_pair's_order": {"agree": 13, "disagree": 0, "too_close_to_tell": 2}}, "all methods": {"on_each_member's_sign": {"agree": 5, "disagree": 0, "too_close_to_tell": 1}, "on_each_pair's_order": {"agree": 12, "disagree": 0, "too_close_to_tell": 3}}, "HSE06-D3(BJ) against r²SCAN+rVV10": {"on_each_member's_sign": {"agree": 6, "disagree": 0}, "on_each_pair's_order": {"agree": 13, "disagree": 0, "too_close_to_tell": 2}, "mean_difference": -0.19, "mean_absolute_difference_as_percent_of_the_mean_size": 50.9, "mean_absolute_difference_in_changes_between_members_as_percent_of_their_mean_size": 9.9}, "rev-vdW-DF2 against r²SCAN+rVV10": {"on_each_member's_sign": {"agree": 6, "disagree": 0}, "on_each_pair's_order": {"agree": 13, "disagree": 0, "too_close_to_tell": 2}, "mean_difference": 0.01, "mean_absolute_difference_as_percent_of_the_mean_size": 5.4, "mean_absolute_difference_in_changes_between_members_as_percent_of_their_mean_size": 7.0}, "ωB97M-V against r²SCAN+rVV10": {"on_each_member's_sign": {"agree": 5, "disagree": 0}, "on_each_pair's_order": {"agree": 9, "disagree": 0, "too_close_to_tell": 1}, "mean_difference": -0.002, "mean_absolute_difference_as_percent_of_the_mean_size": 8.1, "mean_absolute_difference_in_changes_between_members_as_percent_of_their_mean_size": 8.9}, "RPBE against r²SCAN+rVV10": {"on_each_member's_sign": {"agree": 5, "disagree": 0, "too_close_to_tell": 1}, "on_each_pair's_order": {"agree": 12, "disagree": 0, "too_close_to_tell": 3}, "mean_difference": 0.0867, "mean_absolute_difference_as_percent_of_the_mean_size": 25.9, "mean_absolute_difference_in_changes_between_members_as_percent_of_their_mean_size": 19.7}}}]}